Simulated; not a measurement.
{"formula": "CsNbN2", "space_group": "Fd-3m", "property": "Seebeck coefficient against doping and temperature", "of": {"carriers": "electrons"}, "method": {"name": "Boltzmann equation at a constant relaxation time, on r²SCAN's bands with spin–orbit coupling", "program": "The DFT code and BoltzTraP2 26.3.1", "known_error": "In our only tests with gaps over 1 eV in r²SCAN, on three oxides and TiCoSb, whose gaps reach 2.2 eV, it fell short of all 14 measured coefficients, typically by a third."}, "notes": ["BoltzTraP2 interpolated the bands from 89 k-points that symmetry leaves distinct, and misses further points near the edges by about 1 meV.", "Each mass is that of one parabolic band with as many electrons and the same conductivity or Seebeck coefficient.", "While one sign of carrier conducts, the coefficient depends on how the relaxation time changes with energy, and not on its length. The second set of values has scattering in proportion to the density of states, which in doped crystals missed measurements by more, nearly always falling short, and sometimes had the wrong sign.", "Doping only moves the Fermi level in the static crystal's bands, which is crude at 10²¹ per cm³. Phonon drag and polarons are left out, and whether the crystal can be so doped or so heated isn't calculated.", "The remaining notes are on the crystal's structure and ground state.", "A real form can lie above another if it is made at high pressure or temperature. DFT can also misrank two forms, as r²SCAN puts rutile above anatase, and hcp Co above bcc.", "The gap in r²SCAN is typically 20 to 30% too narrow, by our tests."], "caution": "Some of these results are doubtful; see the notes after them.", "values": {"net_doping_per_cm3": [1e+18, 1e+19, 1e+20, 1e+21], "seebeck_coefficient_microvolt_per_K": {"300 K": [-444, -251, -94, -35], "600 K": [-543, -346, -168, -76], "900 K": [-614, -417, -232, -115]}, "seebeck_coefficient_with_scattering_by_density_of_states_microvolt_per_K": {"300 K": [-389, -199, -50, 6], "600 K": [-477, -281, -104, 2], "900 K": [-533, -335, -148, -17]}, "conductivity_over_relaxation_time_1e18_per_ohm_m_s": {"300 K": [0.065, 0.64, 5.7, 35], "600 K": [0.056, 0.56, 5.2, 35], "900 K": [0.049, 0.48, 4.6, 34]}, "fermi_level_above_the_conduction_band_bottom_eV": {"300 K": [-0.07, 0.0, 0.1, 0.36], "600 K": [-0.2, -0.08, 0.07, 0.34], "900 K": [-0.35, -0.17, 0.02, 0.31]}, "conductivity_mass_in_electron_masses": {"300 K": [0.44, 0.44, 0.5, 0.79], "600 K": [0.5, 0.5, 0.55, 0.81], "900 K": [0.58, 0.58, 0.62, 0.84]}, "seebeck_mass_in_electron_masses": {"300 K": [0.68, 0.68, 0.72, 1.2], "600 K": [0.73, 0.74, 0.78, 1.3], "900 K": [0.85, 0.85, 0.9, 1.4]}, "highest_power_factor_over_relaxation_time_1e10_W_per_m_K2_s": {"300 K": 5.2, "600 K": 20, "900 K": 45}, "doping_at_that_power_factor_per_cm3": {"300 K": 4e+19, "600 K": 1e+21, "900 K": 1e+21}, "seebeck_coefficient_at_that_power_factor_microvolt_per_K": {"300 K": -139, "600 K": -76, "900 K": -115}, "with_a_coefficient_of_at_least_100_microvolt_per_K": {"highest_power_factor_over_relaxation_time_1e10_W_per_m_K2_s": {"600 K": 16}, "doping_at_that_power_factor_per_cm3": {"600 K": 4e+20}, "seebeck_coefficient_at_that_power_factor_microvolt_per_K": {"600 K": -100}}, "gap_of_these_bands_eV": 2.0}, "structure": {"origin_choice": 2, "cell": {"a": 8.894}, "sites": [["Cs", "8a", 0.125, 0.125, 0.125], ["Nb", "8b", 0.375, 0.375, 0.375], ["N", "16d", 0.5, 0.5, 0.5]], "relaxed_in": "r²SCAN", "starting_structure": "a calculated one from the Materials Project"}, "ground_state": {"method": "r²SCAN", "program": "dft", "energy_above_hull_meV_per_atom": 9, "magnetic_order": "none"}, "notes_on_the_results": {"notes": ["The bands have a gap of 2.00 eV, against a gap of 2.01 eV without spin–orbit coupling.", "Within 0.3 eV of their bottom, the conduction bands have minima at Γ (one valley, shared by 2 bands).", "The highest power factor is sought among the dopings of 10¹⁷ to 10²¹ per cm³ that give the coefficient the carriers' own sign, and leave the Fermi level within 0.5 eV of the gap. At 600 and 900 K it is still rising at one of those limits. At 600 K its coefficient is under 100 μV/K in size, so the carriers' own conduction of heat would leave a poor thermoelectric.", "The remaining notes are on the crystal's structure and ground state.", "The crystal lies 9 meV per atom above another structure of this formula, one from the Materials Project in space group Pbca."]}, "run_times": {"this_property": ["r²SCAN+SOC single point with band energies, 2 runs (8 atoms, 4×4×4 k-mesh): 13 s (bands at 6 k-points) and 17 s (bands at 16 k-points) on 4 vCPUs (Intel Xeon).", "r²SCAN+SOC single point with band energies, 2 runs (8 atoms, 4×4×4 k-mesh): 13 s (bands at 43 k-points) and 14 s (bands at 44 k-points) on 16 vCPUs (Intel Xeon).", "BoltzTraP2, band interpolation and Boltzmann transport (8 atoms, 10 bands, 89 irreducible k-points): 8 s on 4 vCPUs (AMD EPYC).", "BoltzTraP2, band interpolation and search for valleys (8 atoms, 10 bands, 89 irreducible k-points): 7 s on 4 vCPUs (AMD EPYC).", "Together these used 10 vCPU-minutes."]}}